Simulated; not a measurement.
{"material": "amorphous Al₀.₆Hf₀.₄O₁.₂₄N₀.₃₁ on GaN", "family": "amorphous insulators on GaN and silicon carbide", "design": {"channel": "GaN", "host": "Al", "guest": "Hf", "share": 0.4, "nitrogen": 0.2}, "what": "one cell of amorphous Al₀.₆Hf₀.₄O₁.₂₄N₀.₃₁", "formula": "Al27Hf18N13O57", "method": "Quenched from the melt with the learned potential PET-MAD, which also gave the vibrations, and relaxed with its cell in r²SCAN (our DFT code). The gap with vibrations is from one snapshot, so its difference from the gap at rest is noisy. A gap is at Γ. It passes over one filled level for every 20 anions, and up to as many empty ones that are spread over fewer than ten atoms. The optical permittivity is from r²SCAN in VASP.", "check_against_measurements": {"summary": "Barriers for holes were compared with 18 photoemission values from three groups, mostly of simple oxides on GaN. A change of insulator within one group's values was 0.63 eV off, against 1.03 eV for predicting no change, but among the metal oxides alone it was hardly better than predicting no change. Barriers for electrons failed the same check (1.6 eV off, no better than no change), and oxynitrides, the interface's own dipole and the other properties are unchecked.", "properties": {"barrier for holes": {"bar": "missed, with an error in a change of 0.63 eV, where 0.5 was allowed and predicting no change gives 1.03", "least_change_taken_as_resolved": "0.65 eV"}}, "failed": {"barrier for electrons": "an error in a change of 1.63 eV, against a bar of 0.50 and 1.60 for predicting no change"}}, "known_limit": "Against 12 measured cases on GaN and SiC, ten of this method's conduction edges were within about 0.8 eV, as often high as low. MgO's was about 3 eV too low, and that of an oxide of Al and Ti 1.5 eV too high. So a change in the barrier for electrons between insulators was no better than predicting none.", "caveats": ["By our own rule, a cell is partly crystallised if its cations' strongest Bragg peak is over half a perfect crystal's. Glassy ones have 0.15 to 0.4 of it, and some lie between.", "The hybrid's gaps of these glasses can miss those of real films by about 2 eV either way. Silica's is 9.9 eV against a measured 8.9 (Afanas'ev and Stesmans, 2000), and MgO's barriers on GaN are 2.3 eV for holes and 0.1 for electrons, against a measured 1.2 and 2.8 (Supardan and colleagues, 2019)."], "quench_ps": 13.8, "partly_crystallised": false, "density_g_cm3": 5.907, "optical_permittivity_zz": 3.69, "gap_ev": {"r2scan": 4.029, "hse06": 4.931, "dielectric_dependent_pbe0": 5.852, "dielectric_dependent_pbe0_with_vibrations": 5.429}, "cations": {"Al": {"anions_around": 4.296, "median_bond_angstrom": 1.819}, "Hf": {"anions_around": 6.167, "median_bond_angstrom": 2.124}}, "largest_force_left_ev_angstrom": 0.019, "structure_from_learned_potential": {"lattice_angstrom": [[11.209, 0.0, 0.0], [0.0, 11.209, 0.0], [0.0, 0.0, 11.209]], "sites_fractional": [["Hf", 0.9029, 0.5167, 0.5078], ["Al", 0.7699, 0.8835, 0.7423], ["Al", 0.8647, 0.6252, 0.7823], ["Al", 0.2666, 0.8559, 0.4838], ["Al", 0.212, 0.0786, 0.396], ["O", 0.0739, 0.0, 0.77], ["O", 0.1878, 0.4055, 0.0039], ["N", 0.3707, 0.0465, 0.7911], ["Al", 0.1015, 0.6401, 0.8122], ["O", 0.9935, 0.7299, 0.7354], ["O", 0.9408, 0.4118, 0.3695], ["O", 0.3748, 0.4109, 0.1212], ["Al", 0.6561, 0.5452, 0.396], ["O", 0.7236, 0.3518, 0.8294], ["O", 0.8236, 0.6924, 0.1077], ["O", 0.276, 0.378, 0.5579], ["O", 0.4465, 0.2451, 0.3935], ["O", 0.9773, 0.8419, 0.4818], ["O", 0.4185, 0.8281, 0.4604], ["Al", 0.2152, 0.3926, 0.6963], ["O", 0.78, 0.7438, 0.657], ["Hf", 0.2048, 0.628, 0.29], ["Al", 0.6817, 0.6908, 0.0314], ["Al", 0.6003, 0.9685, 0.1209], ["O", 0.3605, 0.034, 0.3546], ["O", 0.9351, 0.3433, 0.9625], ["Hf", 0.0529, 0.8732, 0.6367], ["N", 0.2743, 0.6899, 0.1357], ["O", 0.5494, 0.6405, 0.1079], ["Al", 0.2037, 0.6085, 0.5782], ["O", 0.9054, 0.1155, 0.4311], ["Hf", 0.0347, 0.8551, 0.3021], ["Al", 0.5342, 0.1825, 0.5086], ["O", 0.0647, 0.571, 0.524], ["O", 0.2018, 0.8024, 0.355], ["N", 0.7173, 0.6363, 0.876], ["N", 0.9743, 0.0377, 0.0433], ["Hf", 0.7628, 0.062, 0.3103], ["O", 0.7179, 0.4278, 0.4793], ["Hf", 0.3491, 0.4096, 0.4092], ["O", 0.0036, 0.4953, 0.1423], ["Al", 0.3373, 0.6955, 0.8184], ["O", 0.0421, 0.8259, 0.1161], ["Al", 0.5038, 0.9538, 0.4162], ["Al", 0.5113, 0.9901, 0.7114], ["N", 0.2132, 0.5522, 0.7349], ["O", 0.4919, 0.0367, 0.5584], ["O", 0.7133, 0.4953, 0.237], ["N", 0.3131, 0.5969, 0.4527], ["Hf", 0.9962, 0.2494, 0.3342], ["Al", 0.3814, 0.9635, 0.9506], ["O", 0.6537, 0.8966, 0.4387], ["O", 0.5775, 0.501, 0.7357], ["O", 0.6685, 0.8443, 0.0568], ["O", 0.5431, 0.2541, 0.1767], ["O", 0.2927, 0.1935, 0.1817], ["Al", 0.654, 0.4839, 0.875], ["Hf", 0.8684, 0.1934, 0.0469], ["O", 0.1514, 0.2188, 0.4123], ["O", 0.3892, 0.584, 0.9208], ["O", 0.1911, 0.7408, 0.891], ["O", 0.5245, 0.2755, 0.6355], ["O", 0.0941, 0.2893, 0.7235], ["N", 0.8562, 0.4875, 0.686], ["N", 0.4799, 0.043, 0.0517], ["Hf", 0.1459, 0.0823, 0.1058], ["O", 0.1962, 0.7724, 0.6024], ["O", 0.2205, 0.4373, 0.2857], ["Al", 0.0356, 0.4555, 0.0006], ["Al", 0.5476, 0.1888, 0.0318], ["Al", 0.7232, 0.1881, 0.8269], ["N", 0.4266, 0.7131, 0.6843], ["O", 0.1858, 0.9857, 0.5265], ["O", 0.5671, 0.4423, 0.9937], ["O", 0.588, 0.6406, 0.5178], ["O", 0.1155, 0.0203, 0.279], ["O", 0.9912, 0.5617, 0.889], ["Al", 0.4339, 0.1476, 0.2528], ["Hf", 0.3648, 0.4108, 0.9451], ["Al", 0.4354, 0.6824, 0.5204], ["Hf", 0.8561, 0.8845, 0.093], ["O", 0.0288, 0.6702, 0.294], ["N", 0.8042, 0.6376, 0.4051], ["O", 0.2411, 0.9432, 0.0303], ["Hf", 0.6009, 0.6803, 0.7044], ["O", 0.6962, 0.1992, 0.9876], ["N", 0.8789, 0.1531, 0.8542], ["O", 0.5962, 0.1113, 0.7757], ["O", 0.4686, 0.2618, 0.9195], ["O", 0.3146, 0.2995, 0.78], ["O", 0.6809, 0.1415, 0.4625], ["O", 0.8537, 0.8942, 0.8761], ["Al", 0.1838, 0.7938, 0.0454], ["Al", 0.4572, 0.2072, 0.7732], ["Al", 0.8118, 0.1161, 0.5585], ["Hf", 0.8813, 0.5759, 0.2312], ["N", 0.802, 0.2398, 0.6558], ["O", 0.5684, 0.0232, 0.276], ["O", 0.179, 0.1613, 0.9456], ["O", 0.5093, 0.4878, 0.3438], ["N", 0.8537, 0.8973, 0.2832], ["O", 0.4117, 0.8045, 0.9355], ["O", 0.8372, 0.9718, 0.6285], ["Al", 0.2219, 0.3395, 0.1563], ["Al", 0.9548, 0.0172, 0.8786], ["O", 0.6127, 0.8739, 0.7435], ["O", 0.7469, 0.0341, 0.1266], ["Al", 0.4107, 0.684, 0.0478], ["Hf", 0.9213, 0.3213, 0.7752], ["Hf", 0.797, 0.8062, 0.4679], ["Hf", 0.2032, 0.1356, 0.7844], ["Hf", 0.5545, 0.4399, 0.1705], ["Hf", 0.6847, 0.3789, 0.6412], ["O", 0.8445, 0.2053, 0.2309], ["O", 0.0744, 0.2516, 0.1656]]}, "structure_after_r2scan": {"lattice_angstrom": [[11.237, -0.174, 0.258], [-0.174, 11.2, 0.012], [0.258, 0.012, 11.256]], "sites_fractional": [["Hf", 0.9051, 0.5275, 0.498], ["Al", 0.7584, 0.8938, 0.7337], ["Al", 0.8467, 0.6463, 0.7564], ["Al", 0.275, 0.8792, 0.4619], ["Al", 0.2014, 0.0882, 0.3936], ["O", 0.0776, 0.0019, 0.767], ["O", 0.2006, 0.3911, 0.014], ["N", 0.3701, 0.0513, 0.7924], ["Al", 0.0931, 0.6264, 0.8121], ["O", 0.9935, 0.7223, 0.741], ["O", 0.9398, 0.4199, 0.36], ["O", 0.3805, 0.4051, 0.1311], ["Al", 0.6571, 0.5438, 0.3951], ["O", 0.7331, 0.3578, 0.8365], ["O", 0.8253, 0.6915, 0.1035], ["O", 0.286, 0.3696, 0.5648], ["O", 0.4437, 0.2394, 0.3957], ["O", 0.9716, 0.8364, 0.4906], ["O", 0.422, 0.8272, 0.4542], ["Al", 0.226, 0.3985, 0.7032], ["O", 0.775, 0.7501, 0.6533], ["Hf", 0.2005, 0.6224, 0.2898], ["Al", 0.6833, 0.6928, 0.0307], ["Al", 0.597, 0.9665, 0.1254], ["O", 0.3452, 0.0218, 0.3702], ["O", 0.9315, 0.3352, 0.9875], ["Hf", 0.0623, 0.8732, 0.6336], ["N", 0.2725, 0.6861, 0.1354], ["O", 0.5456, 0.6389, 0.1032], ["Al", 0.2045, 0.6181, 0.5739], ["O", 0.9021, 0.1225, 0.4283], ["Hf", 0.0372, 0.8511, 0.3106], ["Al", 0.5326, 0.1897, 0.5103], ["O", 0.0689, 0.5753, 0.5197], ["O", 0.2021, 0.8001, 0.3525], ["N", 0.7178, 0.6431, 0.8741], ["N", 0.968, 0.0307, 0.0371], ["Hf", 0.7613, 0.0649, 0.3174], ["O", 0.7185, 0.4308, 0.4793], ["Hf", 0.3443, 0.4086, 0.4099], ["O", 0.0216, 0.5136, 0.1358], ["Al", 0.3254, 0.6804, 0.814], ["O", 0.0437, 0.8284, 0.1255], ["Al", 0.5083, 0.9558, 0.4208], ["Al", 0.5099, 0.9943, 0.7102], ["N", 0.2175, 0.5609, 0.7277], ["O", 0.4912, 0.0395, 0.5584], ["O", 0.7159, 0.4945, 0.2334], ["N", 0.3147, 0.5937, 0.4475], ["Hf", 0.9947, 0.2565, 0.3309], ["Al", 0.3803, 0.9591, 0.9485], ["O", 0.6581, 0.9097, 0.43], ["O", 0.5805, 0.4994, 0.7412], ["O", 0.672, 0.8434, 0.0691], ["O", 0.5451, 0.249, 0.1733], ["O", 0.2956, 0.1834, 0.1951], ["Al", 0.6583, 0.4878, 0.8752], ["Hf", 0.8555, 0.1802, 0.0456], ["O", 0.1448, 0.2274, 0.4131], ["O", 0.388, 0.5785, 0.9175], ["O", 0.1803, 0.7247, 0.8979], ["O", 0.5275, 0.2788, 0.6384], ["O", 0.1006, 0.2967, 0.7372], ["N", 0.8531, 0.5004, 0.6772], ["N", 0.4805, 0.0316, 0.0505], ["Hf", 0.1356, 0.0708, 0.1044], ["O", 0.2038, 0.7817, 0.591], ["O", 0.2176, 0.4334, 0.2892], ["Al", 0.0501, 0.4349, 0.0099], ["Al", 0.5455, 0.1801, 0.0299], ["Al", 0.732, 0.19, 0.8178], ["N", 0.4216, 0.7083, 0.6806], ["O", 0.1705, 0.9891, 0.5213], ["O", 0.5682, 0.441, 0.9946], ["O", 0.5871, 0.6449, 0.5152], ["O", 0.1114, 0.0205, 0.282], ["O", 0.0115, 0.5076, 0.8758], ["Al", 0.4335, 0.1443, 0.2604], ["Hf", 0.3759, 0.4052, 0.9527], ["Al", 0.4336, 0.6838, 0.5161], ["Hf", 0.8571, 0.8825, 0.1074], ["O", 0.025, 0.668, 0.3004], ["N", 0.8029, 0.6425, 0.3982], ["O", 0.2372, 0.9388, 0.028], ["Hf", 0.5891, 0.6791, 0.7024], ["O", 0.6932, 0.1837, 0.9784], ["N", 0.8876, 0.1617, 0.8525], ["O", 0.6004, 0.1139, 0.7704], ["O", 0.4717, 0.2554, 0.9228], ["O", 0.3221, 0.3074, 0.7886], ["O", 0.6804, 0.1545, 0.4637], ["O", 0.8464, 0.9007, 0.8564], ["Al", 0.1819, 0.7862, 0.0472], ["Al", 0.4617, 0.2087, 0.7754], ["Al", 0.808, 0.1288, 0.5585], ["Hf", 0.8851, 0.5757, 0.2242], ["N", 0.8091, 0.2489, 0.6608], ["O", 0.5569, 0.0283, 0.2793], ["O", 0.181, 0.158, 0.9518], ["O", 0.5123, 0.4815, 0.347], ["N", 0.8576, 0.9001, 0.2902], ["O", 0.4046, 0.8002, 0.9299], ["O", 0.8163, 0.9816, 0.6154], ["Al", 0.2309, 0.3287, 0.1654], ["Al", 0.9503, 0.0193, 0.8706], ["O", 0.6022, 0.8738, 0.7383], ["O", 0.7441, 0.033, 0.1382], ["Al", 0.4098, 0.6816, 0.0421], ["Hf", 0.9281, 0.3412, 0.7924], ["Hf", 0.7925, 0.8108, 0.4634], ["Hf", 0.2038, 0.1421, 0.7897], ["Hf", 0.5573, 0.4354, 0.1719], ["Hf", 0.6947, 0.3838, 0.6436], ["O", 0.8488, 0.2069, 0.2298], ["O", 0.0839, 0.2464, 0.1696]]}, "run_times": ["r²SCAN and HSE06 on the channel's crystal in our DFT code (4 atoms): 11 s on 16 vCPUs (Intel Xeon).", "melt, quench and vibrations of the glass with PET-MAD, 6 runs (115 atoms): 997 to 3,422 s each on 4 vCPUs (AMD EPYC, Intel Xeon).", "r²SCAN relaxation of the glass in our DFT code, 6 runs (115 atoms): 173 to 514 s each on 16 vCPUs (AMD EPYC, Intel Xeon).", "levels of the glass in our DFT code, once with HSE06 and twice with dielectric-dependent PBE0, 6 runs (115 atoms): 279 to 672 s each on 16 vCPUs (AMD EPYC, Intel Xeon).", "melt and quench of the insulator on the channel with PET-MAD, 10 runs (296 atoms): 812 to 3,243 s each on 16 vCPUs (AMD EPYC, Intel Xeon).", "r²SCAN relaxation of the stack in our DFT code, 10 runs (386 atoms): 370 to 688 s each on 16 vCPUs (AMD EPYC, Intel Xeon)."]}